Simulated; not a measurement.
{"formula": "Ba20Ga5Ir7O44", "space_group": "Pm", "property": "vacancy", "of": {"defect": "O vacancy", "site": ["O", "1a", 0.006, 0, 0.5792], "charge": 0}, "method": {"name": "r²SCAN supercell, relaxed in a fixed cell", "program": "dft", "known_error": "In 25 pure metals the vacancy's energy was 0.3 eV from the measured one on average and up to 1.1 eV off, and O's in twelve oxides 0.8 eV and up to 1.9; no alloy or metallic compound was checked, and of magnetic compounds only two oxides, whose O vacancies were 0.3 and 0.9 eV too high."}, "notes": ["It is in an antiferromagnetic supercell of 152 atoms that repeats every 11.2 Å.", "In the compound the chemical potential of O is at most its element's, and wherever it is lower, the vacancy costs less by as much.", "Only the neutral defect was calculated, though in a crystal with a gap a charged one may cost less.", "An element's sites are numbered in the order in which the structure lists them.", "The values leave out spin–orbit coupling.", "The remaining notes are on the crystal's structure and ground state.", "The ground state's band edges weren't searched for again with spin–orbit coupling, so its gap with that may be too wide. The ground state's two gaps alone don't show whether spin–orbit coupling has inverted the bands.", "The magnetic orders were compared without spin–orbit coupling, which is strong on Ir, and can change which is lowest.", "r²SCAN can choose the wrong magnetic order, or give one to a crystal that really has none."], "caution": "The crystal's structure or ground state is in some doubt; see the notes after the results.", "structure": {"cell": {"a": 11.176, "b": 5.791, "c": 18.864, "beta": 90.23}, "sites": [["Ba", "1a", 0, 0, 0], ["Ba", "1a", 0.0658, 0, 0.7327], ["Ba", "1a", 0.1462, 0, 0.1969], ["Ba", "1a", 0.2253, 0, 0.5317], ["Ba", "1a", 0.3546, 0, 0.0321], ["Ba", "1a", 0.4335, 0, 0.6958], ["Ba", "1a", 0.5103, 0, 0.2467], ["Ba", "1a", 0.585, 0, 0.5011], ["Ba", "1a", 0.671, 0, 0.9223], ["Ba", "1a", 0.9073, 0, 0.4177], ["Ba", "1b", 0.0091, 0.5, 0.599], ["Ba", "1b", 0.0824, 0.5, 0.3414], ["Ba", "1b", 0.174, 0.5, 0.9221], ["Ba", "1b", 0.4088, 0.5, 0.4214], ["Ba", "1b", 0.4944, 0.5, 0.8427], ["Ba", "1b", 0.5707, 0.5, 0.096], ["Ba", "1b", 0.6497, 0.5, 0.6424], ["Ba", "1b", 0.7262, 0.5, 0.3088], ["Ba", "1b", 0.8575, 0.5, 0.8065], ["Ba", "1b", 0.9355, 0.5, 0.1442], ["Ga", "1a", 0.2761, 0, 0.3595], ["Ga", "1a", 0.3031, 0, 0.8587], ["Ga", "1a", 0.8439, 0, 0.5989], ["Ga", "1b", 0.7751, 0.5, 0.4818], ["Ga", "1b", 0.8066, 0.5, 0.9804], ["Ir", "1a", 0.7475, 0, 0.7362], ["Ir", "1a", 0.7485, 0, 0.1083], ["Ir", "1a", 0.827, 0, 0.2328], ["Ir", "1b", 0.2486, 0.5, 0.7306], ["Ir", "1b", 0.2546, 0.5, 0.1074], ["Ir", "1b", 0.3304, 0.5, 0.6071], ["Ir", "1b", 0.3334, 0.5, 0.2317], ["O", "1a", 0.006, 0, 0.5792], ["O", "1a", 0.129, 0, 0.3994], ["O", "1a", 0.1826, 0, 0.9216], ["O", "1a", 0.4052, 0, 0.4168], ["O", "1a", 0.4518, 0, 0.8982], ["O", "1a", 0.5882, 0, 0.0676], ["O", "1a", 0.6584, 0, 0.6466], ["O", "1a", 0.7277, 0, 0.3195], ["O", "1a", 0.8523, 0, 0.818], ["O", "1a", 0.9254, 0, 0.1407], ["O", "1b", 0.0823, 0.5, 0.7619], ["O", "1b", 0.1562, 0.5, 0.1995], ["O", "1b", 0.2302, 0.5, 0.5206], ["O", "1b", 0.3541, 0.5, 0.0204], ["O", "1b", 0.4273, 0.5, 0.701], ["O", "1b", 0.4944, 0.5, 0.2708], ["O", "1b", 0.6288, 0.5, 0.4392], ["O", "1b", 0.6784, 0.5, 0.9221], ["O", "1b", 0.9007, 0.5, 0.4213], ["O", "1b", 0.9525, 0.5, 0.9391], ["O", "2c", 0.1507, 0.2667, 0.07], ["O", "2c", 0.2158, 0.2684, 0.6532], ["O", "2c", 0.2836, 0.2601, 0.303], ["O", "2c", 0.2921, 0.2629, 0.8041], ["O", "2c", 0.3708, 0.2688, 0.1544], ["O", "2c", 0.4336, 0.2666, 0.5701], ["O", "2c", 0.6489, 0.2361, 0.773], ["O", "2c", 0.7109, 0.2307, 0.1856], ["O", "2c", 0.7856, 0.2437, 0.5393], ["O", "2c", 0.7984, 0.2397, 0.0366], ["O", "2c", 0.8529, 0.2251, 0.6865], ["O", "2c", 0.9306, 0.2334, 0.2705]], "relaxed_in": "r²SCAN", "starting_structure": "a guess, made by putting other elements into another crystal's structure, and relaxing or resizing it with learned potentials"}, "values": {"formation_energy_with_its_atom_put_in_its_element_eV": 2.3, "the_same_with_no_atom_moved_eV": 4.3, "element_as": "O₂ molecules", "change_of_net_moment_muB": null}, "ground_state": {"method": "r²SCAN", "program": "dft", "energy_above_hull_meV_per_atom": 0, "magnetic_order": "antiferromagnetic"}, "notes_on_the_results": {"notes": ["Of the sites that DFT relaxed, the cheapest is O1.", "Relaxing moves the nearest atom, Ga, by 0.23 Å outwards. The only distance that shortens by 0.4 Å or more, to under 3.6 Å, is Ba–O, from 3.16 to 2.76 Å. One further O atom moves by 0.7 Å.", "It has a net moment of 0.25 μB. This cell's electrons don't divide between the spins in whole numbers, as a lone defect's would, so its moment is unsure. The crystal's gap in r²SCAN is 0.23 eV, and the vacancy leaves 1.0 electrons in it, about 0.1 eV above the valence band.", "A learned potential (PET-OMat) gave DFT its first guesses, and found no other low minimum by pushing the atoms around this vacancy. Also relaxed: O1 from the undistorted crystal, 0.07 eV higher (its largest move is O's 0.60 Å and its highest filled level lies about 0.2 eV above the valence band); O27 from its first guess, 0.44 eV higher (its largest move is O's 1.07 Å and its highest filled level lies about 0.1 eV above the valence band); another O27 from its first guess, 0.44 eV higher (its largest move is O's 1.06 Å and its highest filled level lies about 0.1 eV above the valence band); O21 from a pushed guess, 0.48 eV higher; another O21 from a pushed guess, 0.48 eV higher; O32 from a pushed guess, 0.49 eV higher; another O32 from a pushed guess, 0.49 eV higher; O26 from the undistorted crystal, 0.49 eV higher; another O26 from the undistorted crystal, 0.49 eV higher; another O26 from a pushed guess, 0.52 eV higher; O26 from a pushed guess, 0.52 eV higher; another O21 from its first guess, 0.53 eV higher; and 46 more. Another O29 doesn't count, since on relaxing a neighbour moves into the vacancy. Further sites were relaxed only with that potential, which puts O14, O19, O17 and 6 more higher, though it can misrank them.", "The remaining notes are on the crystal's structure and ground state.", "Without a U, the gap in r²SCAN of a compound with moments on an open d shell can be several times too narrow."]}, "run_times": {"this_property": ["Choice of a supercell: 1 s on 16 vCPUs (Intel Xeon).", "The learned potential PET-OMat, relaxations of a supercell with a vacancy (151 atoms, 44 defect positions): 15 min on 16 vCPUs (AMD EPYC).", "r²SCAN relaxation in a fixed cell, 92 runs (6 k-points, spin-polarised): from 4.5 min (151 atoms, 6 steps) to 46 min (151 atoms, 37 steps) on 16 vCPUs, summing to 19 h.", "r²SCAN single point, 127 runs (spin-polarised): from 2.2 min (151 atoms, 6 k-points) to 18 min (151 atoms, 25 k-points) on 16 vCPUs, summing to 8.5 h.", "Together these used 444 vCPU-hours.", "Its runs, timed or not, include those on the perfect crystal, but not any shared ones behind its element's energy."]}}